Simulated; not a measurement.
{"formula": "Ti2Pt9Zn", "space_group": "P4/mmm", "property": "electric field gradients and quadrupole couplings", "method": {"name": "r²SCAN", "program": "dft", "known_error": "These runs use's own PAW data, which differ from the ground state's."}, "notes": ["The gradients are for atoms at rest. Vzz is the tensor's principal value of largest size. A coupling is the size of eQVzz/h, for the isotope's tabulated quadrupole moment Q (Stone, IAEA, INDC(NDS)-0833, 2021). A site's number counts its element's sites in the structure's order.", "Spin–orbit coupling is left out, which can move the gradients at and beside Pt. In our tests it moved some heavy elements' by next to nothing, and Bi's in Bi₂Se₃ by over half."], "caution": "Some of these results are doubtful; see the notes after them.", "structure": {"cell": {"a": 3.914, "c": 11.699}, "sites": [["Ti", "2g", 0, 0, 0.3272], ["Pt", "1c", 0.5, 0.5, 0], ["Pt", "2e", 0, 0.5, 0.5], ["Pt", "2h", 0.5, 0.5, 0.3342], ["Pt", "4i", 0, 0.5, 0.169], ["Zn", "1a", 0, 0, 0]], "relaxed_in": "r²SCAN", "starting_structure": "a calculated one from the Alexandria database"}, "values": {"sites": {"Ti": {"Vzz_1e21_V_per_m2": -0.03}, "Pt1": {"Vzz_1e21_V_per_m2": -5.28, "asymmetry": 0.0, "Vzz_axis": "along c"}, "Pt2": {"Vzz_1e21_V_per_m2": -5.27, "asymmetry": 0.37, "Vzz_axis": "at right angles to c"}, "Pt3": {"Vzz_1e21_V_per_m2": -7.57, "asymmetry": 0.0, "Vzz_axis": "along c"}, "Pt4": {"Vzz_1e21_V_per_m2": -8.92, "asymmetry": 0.09, "Vzz_axis": "at right angles to c"}, "Zn": {"Vzz_1e21_V_per_m2": 1.01, "asymmetry": 0.0, "isotope": "67Zn", "quadrupole_coupling_size_MHz": 2.98, "highest_NQR_line_MHz": 0.895}}}, "ground_state": {"method": "r²SCAN", "program": "dft", "energy_above_hull_meV_per_atom": 0, "magnetic_order": "none"}, "notes_on_the_results": {"notes": ["By Löwdin's projections in the DFT code, Pt1's d orbitals hold 9.10 electrons, and dxy + dx²−y² − (dxz + dyz)/2 − dz² is +0.14, with z along the axis of Vzz; Pt3's d orbitals hold 8.94 electrons, and dxy + dx²−y² − (dxz + dyz)/2 − dz² is +0.02, with z along the axis of Vzz; Pt4's d orbitals hold 8.99 electrons, and dxy + dx²−y² − (dxz + dyz)/2 − dz² is +0.05, with z along the axis of Vzz. These counts move charge from anions to cations, so they compare only between sites with like neighbours, and to about 0.03 electron. A positive imbalance makes Vzz more positive, but uneven p orbitals, which aren't counted, often outweigh it.", "The gradient at Pt1, Pt2, Pt3 and Pt4 is what is left of large parts that cancel.", "At Ti and Zn, a coarser mesh of k-points may change the gradient by up to a quarter, or by 0.04 × 10²¹ V/m² where it is small.", "We haven't compared a gradient at Pt1, Pt2, Pt3 and Pt4 with measurement, so the known error doesn't cover it.", "At Ti the asymmetry comes out as 0.00, and 49Ti's coupling and highest NQR line as 0.205 and 0.044 MHz. Only Vzz is given as a value, and it shows only that the gradient is near zero, since in a metal so small a one may be mostly the k-mesh's noise."]}, "run_times": {"this_property": ["r²SCAN single point with electric field gradients (12 atoms, 1,024 k-points): 90 s on 4 vCPUs (Intel Xeon).", "r²SCAN single point with electric field gradients on a coarser k-mesh as a check (12 atoms, 486 k-points): 20 s on 4 vCPUs (Intel Xeon).", "r²SCAN single point (12 atoms, 486 k-points): 45 s on 4 vCPUs (AMD EPYC).", "Together these used 10 vCPU-minutes."]}}